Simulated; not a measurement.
{"formula": "SnSbSe2", "space_group": "P2_1/m", "property": "relaxed structure and formation energy", "method": {"name": "r²SCAN+rVV10", "program": "dft", "known_error": "On layered crystals in our tests, it missed measured formation enthalpies by 0.08 eV per atom and volumes by 1.9% on average. Its competing phases and elements may have used any of our builds. Put on one zero, their energies agreed within 0.13 meV per atom in nine of ten, but about one magnetic run in fifty ended in another state."}, "notes": ["The values with spin–orbit coupling rest on a further run, with no atom moved. All the others leave it out.", "The hull is built from a list of measured and predicted phases of these elements, in the same method. Most of those were relaxed by a learned potential and then loosely by DFT, which in a few left the potential's cell as it was.", "The states at the Fermi level are averaged over about 0.1 eV.", "A label such as Se1 counts that element's sites, in the structure's order.", "The formation energy is relative to grey Sn, rhombohedral Sb and trigonal Se.", "Our list of phases has no other structure of this formula, so none was compared."], "structure": {"cell": {"a": 4.987, "b": 4.081, "c": 11.06, "beta": 92.6}, "sites": [["Sn", "2e", 0.2072, 0.25, 0.0793], ["Sb", "2e", 0.3214, 0.25, 0.563], ["Se", "2e", 0.0589, 0.25, 0.3563], ["Se", "2e", 0.456, 0.25, 0.8531]], "relaxed_in": "r²SCAN+rVV10", "before_relaxation": {"source": "a calculated one from the Alexandria database", "space_group": "P2_1/m", "cell": {"a": 4.969, "b": 4.158, "c": 11.321, "beta": 92.35}, "sites": [["Sn", "2e", 0.2087, 0.25, 0.0832], ["Sb", "2e", 0.32, 0.25, 0.5685], ["Se", "2e", 0.0661, 0.25, 0.3611], ["Se", "2e", 0.4478, 0.25, 0.8547]]}}, "values": {"formation_energy_eV_per_atom": -0.27, "energy_above_hull_meV_per_atom": 90, "cohesive_energy_eV_per_atom": 3.19, "band_gap_eV": 0.0, "states_at_fermi_level_per_eV_per_atom": 0.18, "unenhanced_sommerfeld_coefficient_mJ_per_K2_per_mol_of_atoms": 0.43, "density_g_per_cm3": 5.88, "volume_Å3_per_atom": 28.11, "magnetic_order": "none", "formation_energy_with_spin_orbit_eV_per_atom": -0.264, "band_gap_with_spin_orbit_eV": 0.0, "states_at_fermi_level_with_spin_orbit_per_eV_per_atom": 0.18, "dimensions_of_bonding": 2, "is_polar": false, "nearest_neighbours_Å": {"Sb–Se": 2.58, "Sn–Se": 2.73}, "neighbours": {"Sn": "4 Se (2 at 2.73, 1 at 2.84 and 1 at 3.18 Å) and 2 Sn at 3.34 Å [SnSe₄, all to one side, with angles of 84, 87, 97 and 168°]", "Sb": "4 Se (1 at 2.58, 2 at 2.95 and 1 at 3.25 Å) and 2 Sb at 3.08 Å [SbSe₄, all to one side, with angles of 79, 87, 88 and 161°; 2 more Se at 3.78 Å]", "Se1": "3 Sb (1 at 2.58 and 2 at 2.95 Å) and 1 Sn at 3.18 Å", "Se2": "3 Sn (2 at 2.73 and 1 at 2.84 Å) and 1 Sb at 3.25 Å"}, "lowest_mixture_of_other_formulas": [{"formula": "SnSe", "space_group": "Pnma", "share_of_atoms": 0.5, "formation_energy_eV_per_atom": -0.478, "structure_is_from": "the Materials Project"}, {"formula": "Sb2Se3", "space_group": "Pnma", "share_of_atoms": 0.417, "formation_energy_eV_per_atom": -0.289, "structure_is_from": "the Materials Project"}, {"formula": "Sb", "share_of_atoms": 0.083}], "energy_above_that_mixture_meV_per_atom": 90}, "notes_on_the_results": {"notes": ["DFT reaches this structure both by itself and after a learned potential has taken the relaxation's first steps. No distortion of lower symmetry was looked for, except any that an order of spins or orbitals brings, so the crystal may be unstable against one.", "Through its 4 Se, Sn shares edges with 2 Sn, and corners with 2 Sn (Sn–Se–Sn 97°) and 6 Sb. Through its 4 Se, Sb shares edges with 2 Sb, and corners with 6 Sn and 2 Sb (Sb–Se–Sb 87°).", "The strongest bonds, judged by their lengths, form layers and chains, and the shortest contact between those is Sn–Se at 3.18 Å.", "No moments survive from a start with parallel spins."]}, "run_times": {"relaxation_and_ground_state": ["The learned potential PET-MAD, first guess at the structure, which DFT may not use (8 atoms): 12 s on 4 vCPUs (AMD EPYC).", "r²SCAN+rVV10 single point, 3 runs (8 atoms): from 9 s (144 k-points, light settings) to 15 s (48 k-points, spin-polarised) on 4 vCPUs (AMD EPYC), summing to 38 s.", "r²SCAN+rVV10 single point (8 atoms, 144 k-points, spin-polarised, light settings): 9 s on 16 vCPUs (AMD EPYC).", "r²SCAN+rVV10 relaxation, 4 runs (8 atoms): from 11 s (72 k-points, 7 steps) to 38 s (384 k-points, 11 steps) on 16 vCPUs (AMD EPYC), summing to 82 s.", "r²SCAN+rVV10 single point with band energies (8 atoms, 192 k-points, bands at 283 k-points): 12 s on 16 vCPUs (AMD EPYC).", "r²SCAN+rVV10 single point with density of states (8 atoms, 96 k-points, 768-point k-mesh for the density of states): 12 s on 16 vCPUs (AMD EPYC).", "r²SCAN+rVV10+SOC single point with density of states (8 atoms, 96 k-points, 768-point k-mesh for the density of states): 37 s on 16 vCPUs (AMD EPYC).", "Together these used 44 vCPU-minutes."]}}